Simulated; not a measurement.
{"formula": "Ba3Au8Sn3", "space_group": "C2/m", "property": "Mössbauer parameters", "of": {"nucleus": "119Sn"}, "method": {"name": "r²SCAN", "program": "dft", "known_error": "In our tests its isomer shifts missed 27 measured ones by 0.12 mm/s on average, and its splittings were typically a quarter off, and too large for tin(II)."}, "notes": ["The parameters are for atoms at rest. Velocities are for the γ ray of 23.87 keV. The splitting has the sign of eQVzz, for the excited level's tabulated quadrupole moment Q of −132 mb (Stone, IAEA, INDC(NDS)-0833, 2021). A site's number counts its element's sites in the structure's order.", "The isomer shift is against CaSnO₃ or SnO₂, from the density at the nucleus by a straight line that is fitted to the measured shifts of 27 sites. How well it ranks similar crystals hasn't been tested.", "Spin–orbit coupling is left out, which can move the gradients at and beside Au and Sn. In our tests it moved some heavy elements' by next to nothing, and Bi's in Bi₂Se₃ by over half."], "caution": "The crystal's structure or ground state is in some doubt; see the notes after the results.", "values": {"sites": {"Sn1": {"isomer_shift_mm_per_s": 2.02, "quadrupole_splitting_mm_per_s": 0.8, "Vzz_1e21_V_per_m2": -9.62, "asymmetry": 0.05, "Vzz_axis": "at 44° to its shortest bond (to Au)"}, "Sn2": {"isomer_shift_mm_per_s": 2.1, "quadrupole_splitting_mm_per_s": -0.66, "Vzz_1e21_V_per_m2": 7.58, "asymmetry": 0.56, "Vzz_axis": "along a"}}, "mean_isomer_shift_mm_per_s": 2.08}, "structure": {"cell": {"a": 17.784, "b": 4.714, "c": 9.966, "beta": 122.1}, "sites": [["Ba", "2a", 0, 0, 0], ["Ba", "4i", 0.2982, 0, 0.3466], ["Au", "4i", 0.1087, 0, 0.3768], ["Au", "4i", 0.1373, 0, 0.8418], ["Au", "4i", 0.3637, 0, 0.7472], ["Au", "4i", 0.4844, 0, 0.2957], ["Sn", "2c", 0, 0, 0.5], ["Sn", "4i", 0.3251, 0, 0.9839]], "relaxed_in": "r²SCAN", "starting_structure": "a calculated one from the Alexandria database"}, "ground_state": {"method": "r²SCAN", "program": "dft", "energy_above_hull_meV_per_atom": 32, "magnetic_order": "none"}, "notes_on_the_results": {"notes": ["By Löwdin's projections, Sn1's valence shell holds 1.58 s and 2.99 p electrons, of which the p orbital along the axis of Vzz holds 1.03 electrons, and the two across it 0.98 each on average; Sn2's valence shell holds 1.55 s and 2.85 p electrons, of which the p orbital along the axis of Vzz holds 0.88 electrons, and the two across it 0.99 each on average. These counts move charge from anions to cations, so they compare only between sites with like neighbours, and to about 0.03 electron. In our tests an imbalance of under 0.2 electron followed the gradient poorly. In a few test crystals an s electron was worth about +3.6 mm/s of shift, and a p electron −0.4.", "The remaining notes are on the crystal's structure and ground state.", "Learned potentials relaxed some other structures of this formula and put them higher, and DFT didn't calculate them, so one may still be lower."]}, "run_times": {"this_property": ["r²SCAN single point with electric field gradients, 2 runs (14 atoms): 22 s (288 k-points) and 44 s (540 k-points) on 16 vCPUs (Intel Xeon).", "r²SCAN single point (14 atoms, 288 k-points): 39 s on 16 vCPUs (Intel Xeon).", "Together these used 28 vCPU-minutes."]}}